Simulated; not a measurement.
{"material": "amorphous Hf₆₀Ta₂₉Al₁₁ oxide", "nominal_atomic_percent": {"Al": 3.56, "Hf": 19.42, "O": 67.64, "Ta": 9.39}, "how_its_cells_were_made": "The learned potential PET-MAD-S 1.6 cooled 6 melts of about 100 atoms (starting temperature 4300 to 4500 K) at 96 to 99 K/ps, with its pressure corrected to DFT's, to 45% of their starting temperature, and then to 300 K in a few ps. VASP, in r²SCAN+rVV10 without spin, then relaxed each glass's atoms and volume at 0 K. Springs kept the hot anions from pairing. So fast a quench leaves more disorder than a real glass has, and the composition may really crystallise or unmix.", "cell": "Number 1 of 6. One cell's values scatter about the glass's.", "atoms_in_the_cell": {"Al": 3, "Hf": 19, "O": 65, "Ta": 9}, "structure": {"method": "A learned potential's quench, last relaxed in r²SCAN+rVV10 by our DFT code.", "cubic_cell_side_angstrom": 10.537, "positions_angstrom": {"Al": [[4.69, 2.95, 3.84], [8.96, 8.22, 5.38], [8.18, 5.54, 6.39]], "Hf": [[8.02, 8.8, 1.26], [7.91, 9.85, 8.23], [3.44, 5.99, 3.27], [9.74, 1.62, 1.18], [5.15, 0.18, 2.53], [10.23, 2.09, 8.48], [2.05, 8.98, 8.24], [7.6, 0.77, 4.19], [0.82, 9.34, 0.8], [6.66, 3.12, 6.69], [2.11, 9.23, 4.51], [5.46, 5.4, 8.83], [2.13, 1.66, 2.81], [3.15, 3.52, 6.27], [2.4, 5.5, 8.6], [9.82, 7.14, 8.62], [4.49, 3.39, 0.81], [1.05, 6.04, 5.67], [9.14, 3.63, 3.74]], "O": [[8.42, 2.92, 8.1], [7.19, 10.12, 2.55], [1.5, 5.87, 2.27], [4.08, 1.9, 2.27], [0.87, 5.55, 10.0], [0.69, 2.1, 6.67], [1.44, 0.56, 8.82], [8.57, 7.81, 3.26], [8.89, 9.95, 5.1], [1.13, 0.76, 1.27], [3.23, 10.26, 3.11], [9.51, 10.15, 1.36], [9.74, 5.85, 7.02], [9.25, 1.95, 4.95], [0.29, 2.94, 10.32], [7.75, 6.86, 5.29], [7.49, 4.76, 2.95], [9.69, 5.19, 1.77], [2.69, 9.26, 10.53], [1.48, 4.65, 7.0], [8.95, 8.29, 7.21], [3.16, 7.38, 9.01], [8.56, 5.93, 9.72], [8.47, 1.98, 2.67], [5.13, 3.67, 5.47], [5.85, 3.19, 8.61], [5.39, 9.38, 0.95], [2.44, 3.5, 1.43], [2.54, 4.85, 4.76], [5.27, 6.83, 3.81], [3.81, 7.0, 1.49], [9.91, 7.68, 1.13], [0.3, 2.98, 2.55], [3.86, 10.03, 8.2], [2.63, 3.07, 8.28], [2.47, 7.25, 4.58], [8.2, 8.69, 9.78], [6.34, 9.21, 7.13], [3.76, 4.8, 10.0], [9.48, 0.43, 7.5], [3.79, 1.75, 10.32], [4.19, 1.59, 6.91], [4.04, 5.18, 7.4], [8.92, 1.12, 9.88], [6.79, 1.2, 6.17], [3.07, 2.38, 4.51], [10.23, 5.37, 4.22], [1.16, 9.73, 6.37], [1.25, 7.16, 7.5], [5.68, 10.16, 4.51], [6.86, 5.23, 7.43], [5.62, 7.2, 9.64], [3.64, 9.34, 5.76], [0.95, 0.49, 4.13], [6.57, 0.63, 8.96], [8.42, 3.34, 0.45], [4.57, 4.36, 2.72], [1.19, 8.5, 2.62], [6.07, 1.91, 3.6], [0.04, 7.78, 4.77], [8.01, 4.07, 5.44], [6.19, 4.63, 0.19], [6.13, 2.04, 0.74], [7.12, 6.88, 1.54], [0.4, 8.67, 9.41]], "Ta": [[7.93, 5.16, 0.72], [5.09, 10.36, 6.37], [0.86, 4.38, 0.98], [10.51, 6.99, 2.84], [7.02, 6.5, 3.48], [10.45, 0.64, 5.78], [3.18, 1.32, 8.69], [7.15, 2.22, 9.73], [4.26, 8.09, 0.1]]}}, "density": {"method": "The volume that VASP's r²SCAN+rVV10 gave after the learned potential's quench.", "known_error": "It was 4% from the measured density (root mean square) in 45 oxide glasses and dense films.", "g_per_cm3": 8.72}, "thermal_conductivity": {"method": "Calculated by the harmonic theory of Allen and Feldman, in r²SCAN+rVV10 without spin, by our plane-wave PAW DFT code. That relaxed the cell's atoms again at its volume, to 0.003 eV/Å, and found its force constants by perturbation theory, at 500 eV and Γ. They were interpolated to 4×4×4 wavevectors, with the long-ranged forces of the Born charges. A mode's diffusivity sums its couplings to the others by the heat flux, and we gave that sum's delta function a Gaussian's standard deviation of 1.2 meV, which is four spacings of the lower half of the modes. The modes have Bose–Einstein statistics, and the structure is frozen at every temperature. Anharmonicity, the long free paths of sound waves, any electrons' heat and a film's interfaces are left out.", "known_error": "It usually reads low, and it failed its check on films. For about 55 bulk oxide glasses at room temperature, it gave a median 0.8 of the measured value, and 0.65 to 1.1 for eight in ten. About a quarter of those were measured as diffusivities, which we multiplied by our own heat capacities. For 19 oxide and nitride films the median was 0.8 too, but that range was 0.5 to 1.6, and it predicted the changes between one laboratory's films no better than assuming none. In–Zn and In–Ga–Zn oxides read 0.45 to 0.75, and no oxide of Hf or Zr could be checked. Other temperatures are nearly unchecked, and the cold values can be much lower still, as Si₃N₄'s was at 100 K.", "at_300_k_w_per_m_k": 0.798, "along_x_y_and_z_at_300_k_w_per_m_k": [0.767, 0.782, 0.845], "by_temperature_w_per_m_k": {"100 K": 0.379, "150 K": 0.53, "200 K": 0.647, "250 K": 0.734, "300 K": 0.798, "400 K": 0.88, "500 K": 0.926, "600 K": 0.954}}, "dielectric_response": {"method": "Perturbation theory in r²SCAN+rVV10 by our DFT code, on a shifted 2×2×2 mesh, with the ions' part from the harmonic modes at Γ. One soft mode can dominate that part in a cell.", "known_error": "These weren't themselves checked against measurements. In 356 oxide cells both constants were a median 2% above those of a method in VASP, whose static constant erred by about 25% against measured oxides. That one was 1.6 to 1.8 times too high for five of nine films with much La or Zr, and only 0.4 to 0.6 of the four highest measured constants, those of Nb₂O₅, SrTa₂O₆, LaLuO₃ and a bismuth borate.", "electronic_dielectric_constant": 4.33, "static_dielectric_constant": 19.7, "mean_born_charges_e": {"Al": 3.09, "Hf": 5.16, "O": -2.43, "Ta": 5.6}}, "run_times": ["r²SCAN+rVV10 relaxation, perturbation theory with a field and Allen–Feldman sums in our DFT code (96 atoms): 777 s on 16 vCPUs (AMD EPYC)."]}